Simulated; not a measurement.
{"formula": "CsAgPbF6", "space_group": "P312", "property": "effective masses", "method": {"name": "r²SCAN without spin–orbit coupling or phonons, as the bare bands' conductivity masses, averaged over each edge's carriers at 300 K", "program": "The DFT code and BoltzTraP2 26.3.1"}, "notes": ["A carrier's mass is the harmonic mean over directions.", "The distance to the next band is the least at one k-point, among the states within 0.1 eV of the edge.", "A density-of-states mass gives the effective density of states at 300 K, and can lie under the conductivity mass where a band isn't parabolic.", "Spin–orbit coupling on its heavy atoms can change the masses markedly.", "Values are capped at 50 mₑ. A heavier mass is only rough, and the interpolation's noise can make it far too light.", "Coordinates of k are in the reciprocal axes of the conventional cell.", "The remaining notes are on the crystal's structure and ground state.", "r²SCAN puts Cu's and Ag's filled d levels too high, so such a compound's gap is typically 1 to 2 eV too narrow, and can close."], "caution": "Some of these results are doubtful; see the notes after them.", "structure": {"cell": {"a": 6.154, "c": 6.184}, "sites": [["Cs", "1a", 0, 0, 0], ["Ag", "1d", "1/3", "2/3", 0.5], ["Pb", "1f", "2/3", "1/3", 0.5], ["F", "6l", 0.3984, 0.0453, 0.6909]], "relaxed_in": "r²SCAN", "starting_structure": "a calculated one from the Alexandria database"}, "values": {"electron_mass_mₑ": 1.1, "electron_masses_by_direction_mₑ": {"in the ab plane": 1.0, "along c": 1.4}, "electron_density_of_states_mass_mₑ": 1.1, "effective_density_of_conduction_states_at_300_K_per_cm3": 2.8e+19, "conduction_bottom_at": "Γ", "distance_to_the_next_conduction_band_eV": 3.49, "hole_mass_mₑ": "over 50", "hole_masses_by_direction_mₑ": {"in the ab plane": "over 50", "along c": "over 50"}, "hole_density_of_states_mass_mₑ": 45, "effective_density_of_valence_states_at_300_K_per_cm3": 7.5e+21, "valence_top_at": "near k = (0, 0, 0.26)", "distance_to_the_next_valence_band_eV": 0.0}, "ground_state": {"method": "r²SCAN", "program": "dft", "energy_above_hull_meV_per_atom": 42, "magnetic_order": "none"}, "notes_on_the_results": {"notes": ["The valence band comes within 0.02 eV of its top at Γ too.", "Holes, whose edge lies at a point near k = (0, 0, 0.26): 58 mₑ in the ab plane and 1000 along c, with a harmonic mean of 84. Their band comes within 0.02 eV of that edge at Γ, where the gap counts as direct. Their density-of-states mass, with all bands and valleys, is 44.7 mₑ. At the edge's own wavevector, the next band lies 0.01 eV lower. Among the states within 0.1 eV of the edge, that vertical distance falls to zero.", "The gap of these bands, 1.66 eV, is well under HSE06's with spin–orbit coupling, 3.01, so their edges may be other states than the real ones, or have other shapes.", "The remaining notes are on the crystal's structure and ground state.", "The crystal's relaxation began in space group C2 with 9 atoms in the primitive cell, and ended within 0.03 Å of the higher symmetry of space group P312."], "on_the_method": {"known_error": "We have no test on bands as narrow as its holes', whose masses depend strongly on the functional, and whose real carriers often hop as small polarons."}}, "run_times": {"this_property": ["r²SCAN single point with band energies, 3 runs (9 atoms, 45 k-points): from 7 s (bands at 1 k-point) to 22 s (bands at 108 k-points) on 4 vCPUs (Intel Xeon), summing to 50 s.", "r²SCAN single point with band energies, 3 runs (9 atoms, 45 k-points): from 7 s (bands at 135 k-points) to 32 s (bands at 320 k-points) on 16 vCPUs, summing to 49 s.", "BoltzTraP2, band interpolation and Boltzmann transport (9 atoms, 3 bands, 295 irreducible k-points): 4 s on 4 vCPUs (AMD EPYC).", "Together these used 17 vCPU-minutes."]}}